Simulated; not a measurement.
{"formula": "CsSc(HPO4)2", "space_group": "P2_1/c", "property": "a calculation that gave no result", "of": {"calculation": "Bader's analysis"}, "method": {"name": "Bader's analysis, for the crystal as relaxed in r²SCAN", "program": "dft"}, "notes": ["The remaining notes are on the crystal's structure and ground state.", "The gap in r²SCAN is typically 20 to 30% too narrow, by our tests."], "structure": {"cell": {"a": 5.375, "b": 9.2, "c": 14.684, "beta": 94.25}, "sites": [["Cs", "4e", 0.2355, 0.0032, 0.3899], ["Sc", "4e", 0.2503, 0.0362, 0.8487], ["H", "4e", 0.2403, 0.7061, 0.5449], ["H", "4e", 0.3326, 0.1979, 0.6714], ["P", "4e", 0.2191, 0.1522, 0.0611], ["P", "4e", 0.2714, 0.7453, 0.191], ["O", "4e", 0.0501, 0.6152, 0.4201], ["O", "4e", 0.064, 0.6489, 0.7091], ["O", "4e", 0.2378, 0.5966, 0.2331], ["O", "4e", 0.2438, 0.1758, 0.9599], ["O", "4e", 0.2595, 0.7084, 0.0839], ["O", "4e", 0.2803, 0.1915, 0.6053], ["O", "4e", 0.4063, 0.0443, 0.1036], ["O", "4e", 0.4694, 0.193, 0.7805]], "relaxed_in": "r²SCAN", "starting_structure": "a measured one from the Crystallography Open Database"}, "ground_state": {"method": "r²SCAN", "program": "dft", "energy_above_hull_meV_per_atom": 0, "magnetic_order": "none"}, "notes_on_the_results": {"notes": ["The DFT code has no result, since this run didn't finish."]}, "run_times": {"this_calculation": ["r²SCAN single point with Bader charges, stopped by an error, 3 runs (56 atoms, 60 k-points): 4.1 to 5.3 min each on 16 vCPUs (AMD EPYC), summing to 14 min."]}}